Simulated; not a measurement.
{"material": "amorphous In₂O₃", "defect": "In vacancy", "method": "These results are calculated by density functional theory, in the hybrid HSE06 unless a key names another functional. The film is modelled by 6 periodic cells, with no surface, which were chosen from 8 for a low energy and a wide gap. First the learned potential PET-MAD-S 1.6 quenched them from the melt at about 60 K/ps, with springs to keep hot anions from pairing. r²SCAN then aged each by keeping whichever of over 100 local disturbances lowered it, and r²SCAN+rVV10 relaxed it to zero stress. Plain r²SCAN then relaxed its atoms once more. Each site is a random In atom of a cell. The film only relaxes about the defect, and isn't melted or annealed with it. The search can move the defect by a bond or more, and to another place at each charge. Our plane-wave PAW DFT code relaxed each charge at fixed volume and spin, first in r²SCAN (500 eV) from distorted starts and from the neighbouring charges' structures, and then in HSE06 (450 eV) from the best of those, at the k-point (¼, ¼, ¼), with Γ too for the band edges. Spin–orbit coupling and zero-point motion are left out. Charged cells have Kumagai and Oba's correction, and vertical levels that of Gake et al., both in our own code, with the film's dielectric constants from perturbation theory in r²SCAN, at Γ in one to three of its cells.", "known_error": "In our tests, mostly on vacancies, H and main-group guests in oxides and nitrides, a site's thermodynamic level in HSE06 moved by 0.05 eV in VASP at the same structures (root mean square), by 0.2 in a cell four times as large, and by 0.2 with 60% more starts, which moved a mean of six sites by 0.1. Most hardly moved, and a few by 1 eV or more. Those starts moved HSE06's vertical levels by 0.4 eV, and formation energies in both HSE06 and r²SCAN by 0.2, apart from two sites in Si₃N₄. Where we compared them, HSE06's gaps of such cells lay from about 1.5 eV under measured ones (SiO₂ and AlN) to about 1 over (Nb₂O₅), so whether a level near an edge is in a real film's gap isn't settled.", "check_against_measurements": "In HSE06, eleven vertical levels in amorphous oxides were 0.9 eV from measured absorption, photoemission and detrapping energies (root mean square), which misses our bar of 0.6, though an absorption also has the attraction that these leave out. The error in a change was 1.2 eV, against 2.1 for predicting none. HSE06's thermodynamic levels in two silicate glasses failed against redox potentials in melts: under 80% of pairs were in order, and changes were worse than predicting none. A melt compensates each charge and these cells don't, and the errors follow the defect's charge, by about 1 eV for each unit.", "definitions": "A level is the Fermi level at which two relaxed charges are equal in energy, whatever barrier lies between them. A vertical level keeps the atoms of its first charge, and has no attraction between electron and hole. Each method's edges are its own highest filled and lowest empty levels of the same cell with nothing added. They can be tail states, and they and the film's own traps can lie on the miscoordinated atoms that a fast quench leaves. U is the level at which a charge gains an electron less that at which it loses one. It is given only at sites where every carrier is on or beside the defect, so its mean needn't be the difference of the mean levels. A carrier counts as spread if under about half of it lies in a sphere of 15 atoms' volume. So small a cell can't hold a shallow, hydrogen-like state. A state with no unpaired electron is spin-restricted. Each method has its own state of each charge, which is the lowest that it found, except that one with a spread carrier has to be 0.7 eV lower to count, and one with a carrier trapped elsewhere 0.5 eV. Charges that weren't tried can be lower, as the film itself can trap further carriers. A bond is any contact within 0.45 Å of the covalent radii's sum that no third atom bridges at over 80°. Formation energies have the Fermi level at the method's own valence edge, and exchange atoms with tetragonal In. They leave out what the glass itself gained, where undoing the defect shows a gain. An atom's spin or share is that in its Voronoi cell.", "charges_tried": ["−1", "−2", "−3"], "site": "2 of 6", "place_angstrom": [10.09, 4.4, 3.82], "bonds_of_the_In_that_was_there_in_r2scan": "O at 2.09, O at 2.10, O at 2.11, O at 2.14, O at 2.14 Å", "the_host_cells_atoms_by_number_of_bonds_in_r2scan": {"In": {"5": 19, "6": 22, "7": 1}, "O": {"3": 18, "4": 45}}, "structure_before_relaxing_made_from_the_r2scan_host": {"lattice_angstrom": [[11.011, 0.068, -0.165], [0.068, 11.144, -0.133], [-0.165, -0.133, 11.095]], "positions_angstrom": {"In1": [7.03, -0.02, 6.07], "In2": [4.35, 1.04, 2.38], "In3": [1.5, 3.74, 6.11], "In4": [4.07, 0.59, 5.66], "In5": [9.76, 1.9, 5.85], "In6": [2.06, 3.99, 1.46], "In7": [8.96, 6.76, 9.19], "In8": [4.43, 3.68, 4.16], "In9": [1.28, 1.37, 3.25], "In10": [10.32, 9.56, 10.02], "In11": [4.22, 0.92, 9.65], "In12": [7.34, 2.62, 3.41], "In13": [8.69, 1.76, 9.04], "In14": [-0.02, 4.13, 9.11], "In15": [7.25, 8.34, 1.1], "In16": [4.7, 8.83, 3.57], "In17": [3.18, 4.11, 9.5], "In18": [7.63, 0.73, 0.72], "In19": [4.25, 5.98, 6.35], "In20": [1.49, 9.85, 4.96], "In21": [9.9, 9.94, 6.85], "In22": [6.92, 6.03, 3.45], "In23": [5.56, 6.45, 9.33], "In24": [1.92, 6.56, 4.07], "In25": [0.68, 6.75, 7.15], "In26": [6.13, 3.58, 0.26], "In27": [6.62, 7.95, 6.31], "In28": [1.81, 6.92, 10.54], "In29": [9.26, 10.92, 3.19], "In30": [5.74, 3.12, 7.5], "In31": [9.79, 3.22, 0.81], "In32": [9.64, 7.81, 4.27], "In33": [10.13, 6.5, 1.19], "In34": [7.06, 9.64, 9.37], "In35": [8.12, 4.97, 6.66], "In36": [1.24, 9.05, 1.87], "In37": [1.43, 0.95, 7.62], "In38": [1.14, 0.89, 10.77], "In39": [4.53, 5.98, 1.22], "In40": [3.15, 8.77, 7.74], "In41": [4.33, 9.76, 0.11], "O42": [5.11, 10.19, 2.05], "O43": [9.52, 5.24, 10.54], "O44": [8.65, 11.01, 9.92], "O45": [2.85, 0.16, 3.95], "O46": [2.54, 7.28, 6.13], "O47": [4.61, 4.86, 8.09], "O48": [2.59, 8.57, 3.64], "O49": [8.52, 7.2, 2.42], "O50": [8.08, 10.14, 1.71], "O51": [0.18, 7.49, 3.02], "O52": [2.35, 1.99, 9.32], "O53": [7.79, 3.33, 7.94], "O54": [5.53, 1.05, 7.16], "O55": [5.88, -0.08, 10.57], "O56": [8.72, 9.61, 4.87], "O57": [3.71, 6.19, 10.29], "O58": [3.35, 0.65, 0.51], "O59": [6.16, 1.99, 1.69], "O60": [5.39, 7.1, 4.83], "O61": [9.91, 8.45, 8.28], "O62": [7.83, 2.53, 10.87], "O63": [9.98, 5.62, 7.68], "O64": [8.27, 4.38, 2.69], "O65": [6.4, 5.63, 0.02], "O66": [8.12, 6.62, 5.2], "O67": [0.27, 2.66, 4.56], "O68": [1.69, 4.87, 7.91], "O69": [3.0, 2.7, 2.93], "O70": [0.55, 10.55, 0.57], "O71": [0.06, 2.7, 7.42], "O72": [5.48, 9.96, 5.2], "O73": [7.41, 9.51, 7.35], "O74": [1.59, 7.82, 8.71], "O75": [5.72, 7.46, 2.23], "O76": [2.99, 4.85, 5.04], "O77": [5.36, 1.8, 4.26], "O78": [8.74, 3.63, 5.21], "O79": [0.32, 10.54, 3.27], "O80": [2.81, 2.13, 6.41], "O81": [2.68, 5.85, 2.25], "O82": [4.92, 7.66, 7.63], "O83": [0.08, 0.13, 6.09], "O84": [0.31, 5.56, 5.18], "O85": [8.73, 0.65, 7.25], "O86": [5.87, 4.4, 5.75], "O87": [5.76, 8.32, 10.48], "O88": [10.94, 4.69, 1.92], "O89": [8.12, 1.07, 4.62], "O90": [10.43, 2.46, 10.0], "O91": [9.04, 1.66, 2.17], "O92": [0.21, 7.83, 0.25], "O93": [3.97, 3.93, 0.47], "O94": [3.68, 10.12, 9.2], "O95": [0.08, 8.41, 5.86], "O96": [0.82, 2.22, 1.38], "O97": [8.41, 8.28, 10.51], "O98": [1.36, 4.76, 10.62], "O99": [7.26, 6.47, 7.96], "O100": [0.39, 10.95, 8.88], "O101": [2.91, 8.42, 0.78], "O102": [5.14, 2.74, 9.5], "O103": [5.55, 4.65, 2.72], "O104": [2.72, 10.44, 6.56]}}, "gap_in_hse06_ev": 2.09, "gap_in_r2scan_ev": 1.08, "levels": [{"charges": "−1/−2", "above_valence_edge_in_hse06_ev": 2.33, "below_conduction_edge_in_hse06_ev": -0.24, "above_valence_edge_in_r2scan_ev": 1.24, "notes_on_hse06": ["Here it lies above the conduction edge, so charge −2 is at best metastable."]}, {"charges": "−2/−3", "above_valence_edge_in_hse06_ev": 1.54, "below_conduction_edge_in_hse06_ev": 0.55, "above_valence_edge_in_r2scan_ev": 0.77}, {"charges": "−1/−3", "above_valence_edge_in_hse06_ev": 1.94, "below_conduction_edge_in_hse06_ev": 0.16, "above_valence_edge_in_r2scan_ev": 1.01}], "vertical_levels": [{"from_charge": "−2", "to_charge": "−3", "above_valence_edge_in_hse06_ev": 3.3, "below_conduction_edge_in_hse06_ev": -1.21, "notes_on_hse06": ["Here it lies within the conduction band."]}], "u_by_charge_in_hse06_ev": {"−2": -0.79}, "states_in_hse06": [{"charge": "−1", "unpaired_electrons": 0, "carriers": "on or beside the defect", "lowest_of_the_charges_tried_at_fermi_levels": "below 1.94 eV", "formation_energy_in_r2scan_ev": 6.71, "correction_included_in_hse06_ev": 0.38, "new_bonds_between_anions": ["O64–O78 at 1.43 Å"], "other_minima": [{"uncorrected_energy_over_this_in_hse06_ev": 0.41, "unpaired_electrons": 0}, {"uncorrected_energy_over_this_in_hse06_ev": 1.19, "unpaired_electrons": 2, "carriers": "some trapped elsewhere in the film"}], "unpaired_electrons_tried_in_either_method": [0, 2], "starts": {"HSE06": 3, "r²SCAN": 24}, "largest_force_ev_per_angstrom": 0.029, "relaxed_positions_of_atoms_that_moved_over_0.15_angstrom": {"In3": [1.3, 3.81, 5.97], "In12": [7.18, 2.37, 3.34], "In15": [7.32, 8.2, 1.16], "In21": [9.81, 9.91, 6.72], "In22": [6.86, 6.03, 3.67], "In29": [9.22, 10.75, 3.23], "In31": [9.93, 3.02, 0.89], "In32": [9.79, 7.48, 4.38], "In33": [10.21, 6.37, 1.22], "In35": [8.28, 5.07, 6.78], "O49": [8.51, 6.92, 2.47], "O56": [8.77, 9.41, 4.83], "O61": [9.83, 8.59, 8.3], "O64": [8.16, 4.12, 3.91], "O66": [8.08, 6.66, 5.35], "O71": [-0.1, 2.75, 7.4], "O78": [8.71, 3.79, 5.2], "O80": [2.66, 2.16, 6.32], "O84": [0.31, 5.77, 5.26], "O86": [5.7, 4.41, 5.74], "O88": [10.93, 4.56, 1.82], "O103": [5.7, 4.59, 2.73]}}, {"charge": "−2", "unpaired_electrons": 1, "carriers": "on or beside the defect", "formation_energy_in_r2scan_ev": 7.95, "correction_included_in_hse06_ev": 1.0, "atoms_with_most_spin": [{"atom": "O64", "spin": 0.74, "from_where_the_vacancy_was_made_angstrom": 2.8, "bonds": "In at 2.13, In at 2.21 Å"}, {"atom": "O103", "spin": 0.26, "from_where_the_vacancy_was_made_angstrom": 4.8, "bonds": "In at 2.07, In at 2.09, In at 2.21 Å"}], "other_minima": [{"uncorrected_energy_over_this_in_hse06_ev": 0.64, "unpaired_electrons": 1}], "unpaired_electrons_tried_in_either_method": [1], "starts": {"HSE06": 3, "r²SCAN": 12}, "largest_force_ev_per_angstrom": 0.017, "relaxed_positions_of_atoms_that_moved_over_0.15_angstrom": {"In1": [6.9, 0.03, 6.18], "In3": [1.29, 3.8, 5.98], "In12": [7.36, 2.45, 3.52], "In15": [7.32, 8.18, 1.06], "In21": [9.79, 9.87, 6.67], "In27": [6.71, 7.82, 6.37], "In29": [9.21, 10.65, 3.21], "In31": [9.9, 3.0, 0.93], "In32": [9.83, 7.42, 4.35], "In33": [10.21, 6.37, 1.16], "In35": [8.29, 4.85, 6.58], "O43": [9.58, 5.33, 10.38], "O49": [8.55, 7.02, 2.38], "O54": [5.42, 1.14, 7.23], "O56": [8.78, 9.27, 4.81], "O64": [7.61, 4.28, 2.46], "O71": [-0.1, 2.72, 7.42], "O72": [5.37, 10.09, 5.2], "O78": [8.42, 3.42, 5.12], "O80": [2.66, 2.16, 6.33], "O84": [0.31, 5.76, 5.23], "O86": [5.69, 4.39, 5.8], "O88": [10.9, 4.56, 1.8], "O89": [8.08, 0.78, 4.62], "O103": [5.44, 4.75, 2.8]}}, {"charge": "−3", "unpaired_electrons": 0, "lowest_of_the_charges_tried_at_fermi_levels": "above 1.94 eV", "formation_energy_in_r2scan_ev": 8.72, "correction_included_in_hse06_ev": 1.77, "unpaired_electrons_tried_in_either_method": [0], "starts": {"HSE06": 2, "r²SCAN": 8}, "largest_force_ev_per_angstrom": 0.029, "relaxed_positions_of_atoms_that_moved_over_0.15_angstrom": {"In1": [6.88, 0.05, 6.16], "In3": [1.28, 3.81, 6.0], "In5": [9.68, 1.91, 5.71], "In7": [8.98, 6.79, 9.03], "In12": [7.42, 2.46, 3.41], "In15": [7.31, 8.15, 1.02], "In21": [9.76, 9.87, 6.64], "In22": [7.13, 5.81, 3.24], "In26": [6.3, 3.61, 0.45], "In29": [9.2, 10.64, 3.19], "In30": [5.77, 3.19, 7.63], "In31": [9.75, 3.12, 1.04], "In32": [9.83, 7.41, 4.33], "In33": [10.26, 6.38, 1.12], "In35": [8.21, 4.85, 6.53], "O43": [9.59, 5.35, 10.35], "O49": [8.61, 7.01, 2.3], "O50": [8.03, 10.0, 1.64], "O54": [5.41, 1.14, 7.24], "O56": [8.76, 9.25, 4.77], "O64": [7.95, 4.08, 2.14], "O66": [8.07, 6.45, 5.08], "O71": [-0.13, 2.7, 7.43], "O72": [5.37, 10.09, 5.19], "O78": [8.4, 3.43, 5.05], "O80": [2.64, 2.16, 6.36], "O84": [0.3, 5.77, 5.22], "O86": [5.7, 4.38, 5.86], "O89": [8.08, 0.79, 4.6], "O91": [9.03, 1.42, 2.2], "O102": [5.2, 2.76, 9.63]}}]}